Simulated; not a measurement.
{"material": "amorphous SiO₂/largely crystalline HfO₂ with an oxide layer of 75% Th and 25% Sr", "family": "dipole layers between amorphous silica and largely crystalline hafnia", "design": {"dopant": "Sr", "codopant": "Th", "share": 75}, "added_cations_1e14_per_cm2": {"Sr": 1.81, "Th": 5.44}, "method": "Learned potentials made this structure. NEP89 quenched the two films, and PET-MAD relaxed them, and then, with every mass set to 25 u, melted the middle of the stack at 5000 K, held it at 3200 K for 4.5 ps, cooled it to 1400 K in 9 ps and then to 100 K, and relaxed it. r²SCAN at 500 eV (PAW, Γ point, dipole correction) then relaxed it for up to 12 steps, towards 0.12 eV/Å. Atoms tagged 0 stayed where the potentials put them, and those tagged 2 moved as one body. The undoped stacks' and crystalline oxides' values were calculated beforehand in the DFT code, with the same PAW files. A threshold shift is the vacuum step of a blank, which is the same stack with a layer of HfO₂, less this stack's.", "check_against_measurements": "This method missed its check: for six elements, differences between mean shifts were 0.32 V off, where 0.25 was allowed and predicting no change gives 0.44. That supports a large change's direction, and not its size. The other quantities are unchecked. Measured with Sr alone, in other stacks: the most negative of five caps of unknown dose (Kirsch et al., Applied Physics Letters, 2008), whose shifts were 0.25 to 0.6 V in size (Sivasubramani et al., VLSI Symposium 2007). No measured shift was compared for Th.", "limits": "There is no silicon channel, gate metal or fixed charge, and the layer was put at the interface by hand. The potentials have no explicit long-range electrostatics. PET-MAD's energies favour large dipoles more than r²SCAN's do, so it probably exaggerates differences between layers. The slab's free faces can set its gap. The melt's height is fixed by an assumed volume for each oxide, which the added thickness mostly repeats.", "note": "This is one small glass. Its step scatters from glass to glass by 0.6 to 1.2 V, depending on the layer, so only the mean of many is a prediction. A state's shares are as the DFT code divides it among the atoms, and another division would give other shares.", "zero_of_the_shifts": "The blank only adds HfO₂ to HfO₂, which should shift nothing, yet its vacuum step lies 0.26 ± 0.05 V from that of the stack with no layer, for an unknown cause. So the zero of these shifts is unsure by about that much, and those from the blank were mostly more negative than the measured ones.", "threshold_shift_of_all_cells_V": {"mean": -0.555, "standard_error": 0.072, "cells": 128, "mean_from_the_stack_with_no_layer": -0.291}, "r2SCAN": {"vacuum_step_hafnia_less_silica_eV": -0.327, "slab_gap_eV": 4.404, "highest_filled_state_shares": {"O": 0.92, "Si": 0.01, "Hf": 0.03, "Th": 0.04, "Sr": 0.0}, "lowest_empty_state_shares": {"O": 0.42, "Si": 0.01, "Hf": 0.56, "Th": 0.01, "Sr": 0.0}, "threshold_shift_V": -0.407, "largest_force_left_eV_per_angstrom": 0.072, "dopants": {"Sr": {"effective_coordination_number": 5.79, "oxygen_bond_angstrom": 2.557, "share_of_its_oxygens_on_Si": 0.5, "share_of_its_oxygens_on_Hf": 0.36}, "Th": {"effective_coordination_number": 6.1, "oxygen_bond_angstrom": 2.372, "share_of_its_oxygens_on_Si": 0.36, "share_of_its_oxygens_on_Hf": 0.61}}, "Si_O_Si_bridges": 42, "oxygens_on_one_Si": 11, "O_O_bonds": 0}, "structure_from_the_learned_potentials": {"cell_angstrom": [10.5, 10.5, 30.0], "elements": "O O Si O O O O O O O Si O O O Si Si O O Si Si O O Si Si O O Si O Si Si O Si Si Si Si Si O Si Si O Si O Si O O O O O Si O O O O O O Si O O O O O O O Si O O Si O O O O O O Hf Hf Hf O O O Hf O O O O O Hf O O O Hf Hf Hf O O O Hf O O O O O Hf O O O O O O O Hf O O O O Hf O Hf O O Hf Hf O O O Hf O O O O O Hf O Hf Hf Hf Hf O Hf O O O Hf O Hf O Th O O O O Th O O Th Th O O O O Sr O Sr Th Th O O", "tags": "1010001011010010111101101000001110001111111110101111000010000010000101112211222121112211111212222121121221212212111112122111222222211112111222211111111111111111111111", "positions_angstrom": [[8.367, 8.69, 10.309], [10.096, 2.97, 6.366], [1.637, 10.133, 11.428], [10.276, 7.886, 8.49], [8.275, 9.634, 7.846], [0.673, 5.413, 7.608], [8.592, 5.349, 10.398], [6.567, 9.819, 5.701], [1.124, 6.287, 10.039], [9.706, 8.976, 12.513], [7.968, 6.648, 6.715], [4.632, 1.24, 13.935], [10.433, 0.871, 7.911], [6.603, 4.826, 8.707], [7.147, 8.013, 14.301], [10.237, 1.318, 6.356], [4.08, 10.285, 16.525], [0.825, 8.29, 14.624], [7.684, 1.937, 12.111], [1.581, 4.999, 10.924], [8.426, 7.992, 5.86], [3.241, 10.39, 11.067], [4.67, 2.371, 12.78], [3.906, 7.888, 8.265], [2.21, 5.284, 12.358], [9.047, 0.356, 5.732], [1.273, 0.52, 8.742], [5.052, 3.951, 6.886], [8.095, 9.594, 6.233], [8.754, 8.41, 8.798], [4.321, 3.743, 13.602], [3.554, 8.788, 11.308], [3.163, 2.676, 10.018], [2.573, 0.771, 6.202], [4.541, 2.48, 7.337], [5.128, 10.182, 6.366], [1.176, 0.594, 12.625], [9.985, 9.018, 14.13], [8.262, 9.277, 11.829], [7.209, 8.432, 12.723], [7.198, 5.852, 9.8], [4.328, 8.336, 12.628], [0.85, 0.938, 14.219], [2.683, 4.229, 9.99], [0.246, 4.063, 11.152], [2.347, 10.496, 7.638], [6.126, 2.388, 12.028], [4.578, 6.407, 8.116], [9.37, 3.898, 10.342], [2.007, 0.284, 15.17], [6.222, 6.571, 10.729], [8.453, 2.72, 10.9], [7.896, 7.128, 8.284], [5.435, 1.147, 7.048], [3.135, 2.264, 6.54], [9.962, 4.317, 7.329], [7.871, 0.339, 11.805], [4.354, 2.448, 8.943], [2.32, 7.533, 8.027], [6.473, 6.124, 6.358], [8.878, 5.3, 6.605], [1.109, 0.936, 5.521], [4.05, 8.262, 9.845], [0.96, 6.769, 8.502], [9.624, 3.639, 8.775], [4.681, 8.892, 7.252], [5.628, 5.337, 7.509], [1.883, 1.837, 9.475], [3.78, 10.468, 5.442], [1.941, 8.549, 11.761], [8.698, 8.268, 14.875], [0.796, 10.138, 10.019], [5.838, 5.674, 22.547], [7.093, 2.172, 24.128], [8.847, 3.961, 18.727], [5.867, 2.051, 20.298], [8.562, 5.676, 22.734], [5.839, 2.173, 22.546], [5.801, 0.423, 24.503], [3.284, 7.374, 18.535], [5.8, 7.429, 24.503], [4.647, 0.473, 20.951], [0.064, 0.235, 17.164], [9.974, 5.798, 18.854], [0.546, 3.925, 24.495], [9.678, 7.425, 23.021], [7.21, 7.814, 17.747], [7.001, 7.604, 20.603], [7.396, 5.339, 19.411], [1.975, 0.217, 17.382], [5.785, 9.2, 17.086], [7.096, 9.171, 24.128], [6.719, 0.488, 16.988], [3.314, 2.175, 22.742], [5.842, 9.17, 22.545], [9.676, 3.924, 23.02], [0.547, 0.424, 24.496], [4.481, 7.359, 20.879], [8.563, 9.174, 22.735], [0.282, 5.082, 15.323], [9.625, 8.859, 18.898], [4.426, 7.427, 23.033], [6.03, 8.9, 15.066], [8.243, 7.423, 24.551], [2.988, 3.925, 24.555], [10.297, 2.438, 18.868], [5.8, 3.927, 24.503], [2.074, 3.71, 20.148], [8.241, 3.925, 24.547], [1.838, 9.173, 24.128], [10.019, 4.022, 20.825], [0.546, 7.424, 24.496], [3.911, 4.208, 16.476], [7.672, 2.592, 19.639], [5.74, 5.778, 20.474], [4.633, 8.962, 18.814], [0.841, 2.07, 20.421], [0.589, 5.669, 22.539], [6.709, 6.459, 14.523], [1.84, 5.672, 24.127], [7.095, 5.675, 24.128], [1.817, 7.599, 20.054], [2.62, 2.153, 17.518], [5.005, 2.608, 18.575], [9.677, 0.425, 23.022], [3.311, 9.177, 22.742], [2.987, 0.425, 24.558], [3.312, 5.676, 22.741], [0.586, 2.172, 22.541], [8.243, 0.423, 24.55], [4.427, 0.425, 23.034], [9.956, 0.444, 20.879], [8.436, 7.219, 19.328], [0.503, 9.144, 20.372], [5.662, 9.227, 20.492], [4.428, 3.927, 23.031], [4.504, 7.462, 16.727], [3.335, 3.847, 18.431], [4.686, 5.65, 18.72], [0.588, 9.17, 22.54], [8.559, 2.174, 22.734], [1.84, 2.174, 24.127], [2.986, 7.425, 24.556], [0.881, 5.59, 20.279], [0.701, 2.524, 14.473], [2.251, 4.492, 14.529], [3.24, 6.465, 14.598], [6.923, 0.074, 19.785], [2.117, 5.623, 18.439], [4.978, 3.911, 20.892], [8.742, 0.65, 18.33], [8.699, 2.628, 17.094], [1.652, 0.239, 19.55], [6.074, 5.607, 16.642], [5.011, 1.964, 16.09], [6.498, 3.599, 15.689], [8.324, 5.168, 16.946], [2.113, 8.537, 17.32], [3.603, 2.377, 11.535], [0.008, 7.073, 16.653], [8.295, 2.411, 13.505], [4.94, 5.959, 12.615], [8.969, 3.637, 15.211], [3.241, 8.615, 14.852], [9.878, 7.345, 20.931], [9.963, 0.106, 14.492]]}, "structure_after_r2SCAN": {"cell_angstrom": [10.5, 10.5, 30.0], "elements": "O O Si O O O O O O O Si O O O Si Si O O Si Si O O Si Si O O Si O Si Si O Si Si Si Si Si O Si Si O Si O Si O O O O O Si O O O O O O Si O O O O O O O Si O O Si O O O O O O Hf Hf Hf O O O Hf O O O O O Hf O O O Hf Hf Hf O O O Hf O O O O O Hf O O O O O O O Hf O O O O Hf O Hf O O Hf Hf O O O Hf O O O O O Hf O Hf Hf Hf Hf O Hf O O O Hf O Hf O Th O O O O Th O O Th Th O O O O Sr O Sr Th Th O O", "tags": "1010001011010010111101101000001110001111111110101111000010000010000101112211222121112211111212222121121221212212111112122111222222211112111222211111111111111111111111", "positions_angstrom": [[8.39, 8.718, 10.287], [10.096, 2.97, 6.366], [1.7, 10.176, 11.395], [10.276, 7.886, 8.49], [8.275, 9.634, 7.846], [0.673, 5.413, 7.608], [8.611, 5.376, 10.379], [6.567, 9.819, 5.701], [1.127, 6.322, 10.043], [9.809, 9.09, 12.42], [7.968, 6.648, 6.715], [4.745, 1.255, 13.79], [10.433, 0.871, 7.911], [6.603, 4.826, 8.707], [7.292, 8.076, 14.222], [10.237, 1.318, 6.356], [4.237, 10.438, 16.391], [0.956, 8.428, 14.507], [7.684, 1.97, 12.042], [1.623, 5.029, 10.892], [8.426, 7.992, 5.86], [3.296, 10.44, 10.977], [4.729, 2.408, 12.668], [3.906, 7.888, 8.265], [2.333, 5.313, 12.28], [9.047, 0.356, 5.732], [1.273, 0.52, 8.742], [5.052, 3.951, 6.886], [8.095, 9.594, 6.233], [8.754, 8.41, 8.798], [4.452, 3.769, 13.53], [3.639, 8.856, 11.276], [3.141, 2.702, 9.984], [2.573, 0.771, 6.202], [4.541, 2.48, 7.337], [5.128, 10.182, 6.366], [1.249, 0.705, 12.529], [10.102, 9.129, 14.035], [8.338, 9.345, 11.78], [7.322, 8.454, 12.648], [7.222, 5.874, 9.77], [4.466, 8.423, 12.56], [0.94, 1.049, 14.129], [2.653, 4.247, 9.892], [0.277, 4.113, 11.151], [2.347, 10.496, 7.638], [6.138, 2.43, 11.834], [4.578, 6.407, 8.116], [9.404, 3.932, 10.337], [2.135, 0.421, 15.037], [6.25, 6.625, 10.67], [8.511, 2.74, 10.872], [7.896, 7.128, 8.284], [5.435, 1.147, 7.048], [3.135, 2.264, 6.54], [9.962, 4.317, 7.329], [7.881, 0.381, 11.735], [4.354, 2.448, 8.943], [2.32, 7.533, 8.027], [6.473, 6.124, 6.358], [8.878, 5.3, 6.605], [1.109, 0.936, 5.521], [4.074, 8.274, 9.825], [0.96, 6.769, 8.502], [9.624, 3.639, 8.775], [4.681, 8.892, 7.252], [5.628, 5.337, 7.509], [1.865, 1.852, 9.452], [3.78, 10.468, 5.442], [2.048, 8.619, 11.792], [8.838, 8.354, 14.78], [0.833, 10.116, 10.004], [6.029, 5.777, 22.346], [7.284, 2.275, 23.927], [9.021, 4.068, 18.561], [6.036, 2.147, 20.089], [8.752, 5.779, 22.532], [6.03, 2.276, 22.345], [5.992, 0.526, 24.302], [3.437, 7.476, 18.38], [5.99, 7.532, 24.302], [4.832, 0.574, 20.759], [0.256, 0.319, 17.012], [10.138, 5.908, 18.682], [0.737, 4.028, 24.294], [9.868, 7.528, 22.82], [7.346, 7.944, 17.592], [7.17, 7.7, 20.422], [7.541, 5.445, 19.202], [2.159, 0.332, 17.241], [5.937, 9.331, 16.958], [7.286, 9.274, 23.927], [6.888, 0.608, 16.752], [3.504, 2.278, 22.542], [6.032, 9.273, 22.344], [9.867, 4.028, 22.819], [0.738, 0.527, 24.294], [4.653, 7.461, 20.686], [8.754, 9.277, 22.534], [0.402, 5.218, 15.133], [9.775, 8.971, 18.709], [4.616, 7.53, 22.832], [6.189, 8.982, 14.962], [8.434, 7.526, 24.35], [3.179, 4.028, 24.354], [10.46, 2.532, 18.702], [5.991, 4.03, 24.302], [2.233, 3.81, 20.0], [8.431, 4.028, 24.346], [2.029, 9.276, 23.927], [10.168, 4.146, 20.631], [0.737, 7.528, 24.294], [4.068, 4.302, 16.345], [7.84, 2.683, 19.456], [5.914, 5.883, 20.288], [4.75, 9.077, 18.652], [1.028, 2.141, 20.22], [0.78, 5.772, 22.338], [6.883, 6.517, 14.414], [2.03, 5.775, 23.926], [7.286, 5.778, 23.927], [1.975, 7.7, 19.876], [2.727, 2.279, 17.419], [5.18, 2.692, 18.37], [9.867, 0.528, 22.821], [3.502, 9.28, 22.541], [3.178, 0.528, 24.356], [3.503, 5.779, 22.54], [0.777, 2.276, 22.34], [8.433, 0.526, 24.349], [4.618, 0.528, 22.833], [10.135, 0.542, 20.683], [8.6, 7.328, 19.143], [0.657, 9.242, 20.177], [5.829, 9.325, 20.295], [4.618, 4.03, 22.83], [4.666, 7.588, 16.577], [3.494, 3.936, 18.302], [4.835, 5.768, 18.558], [0.779, 9.273, 22.339], [8.75, 2.277, 22.533], [2.031, 2.277, 23.926], [3.176, 7.528, 24.355], [1.045, 5.688, 20.098], [0.765, 2.634, 14.357], [2.382, 4.556, 14.48], [3.349, 6.548, 14.504], [7.048, 0.149, 19.492], [2.274, 5.71, 18.269], [5.135, 4.005, 20.677], [8.904, 0.77, 18.102], [8.886, 2.761, 16.925], [1.845, 0.322, 19.392], [6.204, 5.728, 16.544], [5.212, 2.07, 15.918], [6.662, 3.748, 15.572], [8.508, 5.31, 16.778], [2.281, 8.64, 17.146], [3.575, 2.437, 11.505], [0.173, 7.174, 16.508], [8.228, 2.452, 13.455], [5.037, 6.026, 12.595], [9.047, 3.806, 15.047], [3.365, 8.714, 14.746], [10.038, 7.457, 20.739], [10.054, 0.215, 14.394]]}, "run_times": ["melt and quench of 2 cells with the learned potential PET-MAD, 64 runs (166 atoms): 2,112 to 5,669 s each on 4 vCPUs (AMD EPYC, Intel Xeon).", "r²SCAN relaxation, 128 runs (166 atoms): 172 to 1,540 s each on 16 vCPUs (AMD EPYC, Intel Xeon).", "HSE06 single point, 4 runs (166 atoms): 456 to 964 s each on 16 vCPUs (AMD EPYC, Intel Xeon)."]}